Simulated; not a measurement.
{"formula": "NaNd2RuO6", "space_group": "P2_1/c", "property": "lattice thermal conductivity", "of": {"temperature_K": 300}, "method": {"name": "the phonons' Boltzmann equation with three-phonon, four-phonon and isotope scattering but none by spins, and wave-like tunnelling between branches, on forces from r²SCAN", "program": "Our DFT code, phono3py 4.13 and FourPhonon 1.3, with our own scripts for the force constants", "known_error": "In our test of r²SCAN near 300 K on 44 crystals that are bonded in three dimensions, it lay typically 13% above single crystals' measured values and 50% above polycrystals', and one in ten was off by a factor of 2. None of those was a metal or a magnet, or held hydrogen."}, "notes": ["The conductivity is a mean over directions, for the perfect lattice as it is at 0 K, whether or not that survives to this temperature.", "The force constants were fitted to the forces in 70 randomly displaced supercells, with Born charges found by perturbation theory in our DFT code with PBEsol+U, on the crystal as relaxed in that, with a U of 3.5 eV on Ru.", "The forces are those of the antiferromagnetic state that was calculated, at 0 K. Heat that the spins carry is left out, and so is their scattering of phonons. That scattering would lower the lattice's part, above all where the spins are disordered. In our test at 300 K, MnF₂, MnO and MnTe, and NiO and Fe₂O₃ with a U, came out at 0.7 to 1.4 times their measured conductivities, but Cr₂O₃ at 3.4 times.", "The strongest bonds set the cubic forces' share, which says little of a loosely held atom.", "The carriers' medians are weighted by the heat that each mode carries, and that of the free path needn't be the product of the other two. These medians follow whichever modes still carry the heat, so more scattering can raise them.", "Branches are counted from the lowest at each wavevector.", "The phonons' mesh has 315 wavevectors, and a listed mode's share of the heat is that of all its equivalent wavevectors together. The modes nearest Γ also stand for the longer waves that the mesh misses, so their shares, and those of the lowest frequencies, depend on the mesh.", "Tunnelling between branches is in the conductivity, and is left out of the shares of the heat and of the medians.", "The 4f levels of Nd, which scatter phonons and hold heat in a real crystal, are left out.", "The heat capacity and the diffusivity too are the vibrations' alone.", "Wavevectors q are in the reciprocal axes of the conventional cell.", "Our tests of these vibrations against measurement had no crystal with a partly filled 4f shell in the core.", "The remaining notes are on the crystal's structure and ground state.", "Nd is calculated as trivalent, with its 4f electrons held in the core, so their moment and levels are left out. Its PAW file is pslibrary's, regenerated with an added f projector that was set by agreement with VASP.", "r²SCAN can choose the wrong magnetic order, or give one to a crystal that really has none."], "caution": "The crystal's structure or ground state is in some doubt; see the notes after the results.", "structure": {"cell": {"a": 5.501, "b": 5.923, "c": 9.564, "beta": 124.15}, "sites": [["Na", "2a", 0, 0, 0], ["Nd", "4e", 0.2266, 0.0725, 0.7472], ["Ru", "2d", 0.5, 0, 0.5], ["O", "4e", 0.1579, 0.1733, 0.4493], ["O", "4e", 0.2689, 0.7193, 0.4342], ["O", "4e", 0.3844, 0.0463, 0.2686]], "relaxed_in": "r²SCAN", "starting_structure": "a measured one from the Crystallography Open Database"}, "values": {"conductivity_W_per_m_K": 3.1, "conductivity_by_axis_W_per_m_K": {"a": 3.0, "b": 3.5, "c": 2.7}, "principal_conductivities_W_per_m_K": [2.7, 3.1, 3.5], "isotopically_pure_conductivity_W_per_m_K": 3.1, "conductivity_in_100_nm_grains_W_per_m_K": 2.2, "conductivity_by_axis_within_one_100_nm_grain_W_per_m_K": {"a": 2.1, "b": 2.4, "c": 2.0}, "frequency_below_which_heat_is_carried_in_100_nm_grains_cm-1": {"50%": 61, "90%": 221}, "percent_of_heat_by_the_lowest_three_branches_in_100_nm_grains": 71, "lattice_thermal_diffusivity_mm2_per_s": 1.2, "isochoric_heat_capacity_MJ_per_m3_K": 2.56, "heat_carriers": {"median_free_path_nm": 42, "median_speed_km_per_s": 2.8, "median_lifetime_ps": 12, "percent_of_heat_capacity_that_carries_half_the_heat": 0.38}, "frequency_below_which_heat_is_carried_cm-1": {"50%": 48, "90%": 140}, "percent_of_heat_by_frequency_cm-1": {"0 to 50": 54, "50 to 100": 32, "100 to 150": 5, "150 to 200": 3, "200 to 250": 1, "250 to 300": 1, "300 to 350": 1, "over 350": 4}, "percent_of_heat_by_branch": {"1": 23, "2": 29, "3": 28, "4": 2, "5": 1, "6": 1, "7 to 60": 15}, "modes_that_carry_the_most_heat": [{"branch": 3, "at": "q = (0, 1/7, 0)", "equivalent_wavevectors": 2, "frequency_cm-1": 45, "speed_km_per_s": 5.2, "lifetime_ps": 32, "percent_of_heat": 6.4}, {"branch": 3, "at": "q = (1/9, 0, −1/5)", "equivalent_wavevectors": 2, "frequency_cm-1": 41, "speed_km_per_s": 5.1, "lifetime_ps": 24, "percent_of_heat": 3.9}, {"branch": 3, "at": "q = (1/9, 1/7, −1/5)", "equivalent_wavevectors": 4, "frequency_cm-1": 63, "speed_km_per_s": 5.1, "lifetime_ps": 12, "percent_of_heat": 3.5}, {"branch": 3, "at": "q = (1/9, 0, 0)", "equivalent_wavevectors": 2, "frequency_cm-1": 44, "speed_km_per_s": 5.0, "lifetime_ps": 21, "percent_of_heat": 3.4}, {"branch": 3, "at": "q = (0, 1/7, 1/5)", "equivalent_wavevectors": 4, "frequency_cm-1": 64, "speed_km_per_s": 4.7, "lifetime_ps": 11, "percent_of_heat": 2.8}, {"branch": 2, "at": "q = (0, 1/7, 0)", "equivalent_wavevectors": 2, "frequency_cm-1": 27, "speed_km_per_s": 3.3, "lifetime_ps": 36, "percent_of_heat": 2.8}, {"branch": 2, "at": "q = (1/9, 0, 0)", "equivalent_wavevectors": 2, "frequency_cm-1": 26, "speed_km_per_s": 3.1, "lifetime_ps": 44, "percent_of_heat": 2.7}, {"branch": 3, "at": "q = (1/9, 1/7, 0)", "equivalent_wavevectors": 4, "frequency_cm-1": 62, "speed_km_per_s": 4.7, "lifetime_ps": 11, "percent_of_heat": 2.7}], "heat_capacity_weighted_anharmonic_linewidth_percent_of_frequency": 3.0, "cubic_forces_at_classical_thermal_displacements_percent_of_harmonic": 16, "four_phonon_percent_of_heat_carrying_phonons_scattering": 8, "tunnelling_percent_of_conductivity": 11}, "ground_state": {"method": "r²SCAN", "program": "our DFT code", "energy_above_hull_meV_per_atom": 0, "magnetic_order_without_4f_moments": "antiferromagnetic"}, "notes_on_the_results": {"notes": ["The direction of the lowest principal value lies 3° from c.", "The conductivity would be 8% higher without four-phonon scattering, and unchanged in the relaxation-time approximation.", "Our own correction for the longest sound waves, which phono3py's mesh samples poorly, gives 18% of the conductivity.", "The grains' walls are taken to scatter every phonon. The conductivity in grains includes 0.34 W/(m K) of tunnelling, which was calculated again with the walls' scattering added to the modes' widths. The values by axis within one grain include tunnelling.", "Tunnelling isn't calculated again for the mean values without four-phonon scattering and with one isotope of each element, but is held at 0.34 W/(m K).", "By the fitted force constants, the lowest optical mode at Γ is 76 cm⁻¹, with 68% of its kinetic energy on Nd, 17% on Ru and 14% on O; and the lowest mode of the waves that double the cell, at q = (0, 0, 1/2), is 58 cm⁻¹, moving the atoms mostly along a, with 61% of its kinetic energy on Nd, 18% on Ru and 18% on O. A mode can be low because its atoms are heavy, so these shares needn't show which atom is held most loosely.", "A separate calculation of its harmonic spectrum, by frozen waves, found no imaginary mode at its own wavevectors.", "The remaining notes are on the crystal's structure and ground state.", "Without a U, the gap in r²SCAN of a compound with moments on an open d shell can be several times too narrow.", "The ground state leaves out spin–orbit coupling, which is strong on Ru, and can change or remove the moments, and with them the order and any gap."]}, "run_times": {"this_property": ["Drawing of randomly displaced supercells: 2 s on 4 vCPUs (AMD EPYC).", "Our DFT code, r²SCAN single point, 74 runs (spin-polarised): from 11 s (60 atoms, 2×2×2 k-mesh) to 79 s (100 atoms, 12 k-points) on 16 vCPUs, summing to 45 min.", "Our DFT code, PBEsol+U single point (20 atoms, 36 k-points, spin-polarised): 33 s on 4 vCPUs (AMD EPYC).", "Our DFT code, PBEsol+U single point (20 atoms, 160 k-points, spin-polarised): 35 s on 16 vCPUs (AMD EPYC).", "Our DFT code, PBEsol+U relaxation (20 atoms, 36 k-points, spin-polarised, 6 steps): 44 s on 16 vCPUs (AMD EPYC).", "Our DFT code, PBEsol+U single point with band energies, 2 runs (20 atoms, 160 k-points, spin-polarised): 33 s (bands at 38 k-points) and 59 s (bands at 147 k-points) on 16 vCPUs (AMD EPYC).", "Our DFT code, PBEsol+U DFPT permittivity and Born charges with their ground state (20 atoms, 60 k-points, 144-point k-mesh for the field's response in a reduced basis, spin-polarised): 4.0 min on 16 vCPUs (AMD EPYC).", "phono3py and FourPhonon, phonon Boltzmann transport with three-phonon scattering and randomly sampled four-phonon processes, after a fit of force constants to given forces (20 atoms, 315 three-phonon q-points): 5.2 min on 16 vCPUs (AMD EPYC).", "Together these used 15 vCPU-hours."]}}